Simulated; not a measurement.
{"formula": "Zr3CNS", "space_group": "P-3m1", "property": "Bader charges", "method": {"name": "r²SCAN, with Bader's analysis of the density", "program": "our DFT code", "known_error": "In our tests on over 100 crystals, our DFT code's and VASP's mean charges of an element differed by 0.01 e in the median, and by about 0.3 e at most, in perchlorates, where our DFT code's match a calculation with all the electrons."}, "notes": ["Sites are numbered by element in the order of the structure's list, and are given only where an element's atoms differ by 0.05 e or more.", "A Bader charge is not an oxidation state: in a salt it's usually smaller, and in an alloy it also counts how the atoms share the space.", "Our own script averages the atoms' charges, and gives any maximum of the density on a bond between two like atoms of a non-metal or metalloid to those atoms.", "Electrons between the atoms, as in an electride, count as an atom's unless the density has a maximum there."], "structure": {"cell": {"a": 3.359, "c": 17.547}, "sites": [["Zr", "1a", 0, 0, 0], ["Zr", "1b", 0, 0, 0.5], ["Zr", "2d", "1/3", "2/3", 0.1442], ["Zr", "2d", "1/3", "2/3", 0.3537], ["C", "2d", "1/3", "2/3", 0.58], ["N", "2d", "1/3", "2/3", 0.9277], ["S", "2c", 0, 0, 0.2466]], "relaxed_in": "r²SCAN", "starting_structure": "a calculated one from the Open Quantum Materials Database"}, "values": {"mean_charges_e": {"Zr": 1.85, "C": -2.12, "N": -1.99, "S": -1.44}, "charges_of_unlike_sites_e": {"Zr1": 2.0, "Zr2": 1.9, "Zr3": 1.76, "Zr4": 1.85}, "mean_basin_volumes_Å3": {"Zr": 12.4, "C": 14.6, "N": 13.1, "S": 20.9}}, "ground_state": {"method": "r²SCAN", "program": "our DFT code", "energy_above_hull_meV_per_atom": 89, "magnetic_order": "none"}, "run_times": {"this_property": ["Our DFT code, r²SCAN single point with Bader charges (12 atoms, 576 k-points): 36 s on 4 vCPUs (Intel Xeon)."]}}